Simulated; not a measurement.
{"material": "amorphous SiO₂/largely crystalline HfO₂ with an oxide layer of Mo, at 3.6×10¹⁴ cations/cm²", "family": "thinner and thicker dipole layers between amorphous silica and largely crystalline hafnia", "design": {"dopant": "Mo", "codopant": null, "share": 50, "cations": 4}, "added_cations_1e14_per_cm2": {"Mo": 3.63}, "method": "Learned potentials made this structure. NEP89 quenched the two films, and PET-MAD relaxed them, and then, with every mass set to 25 u, melted the middle of the stack at 5000 K, held it at 3200 K for 4.5 ps, cooled it to 1400 K in 9 ps and then to 100 K, and relaxed it. r²SCAN at 500 eV (PAW, Γ point, dipole correction) then relaxed it for up to 12 steps, towards 0.12 eV/Å. Atoms tagged 0 stayed where the potentials put them, and those tagged 2 moved as one body. The undoped stacks' and crystalline oxides' values were calculated beforehand in the DFT code, with the same PAW files. A threshold shift is the vacuum step of a blank, which is the same stack with a layer of HfO₂, less this stack's. The blank's layer has as many cations as this one. What HSE06 adds to the blank is taken from a blank with eight. No cell was tested for whether bonds still join the silica to the hafnia.", "check_against_measurements": "At this dose the method failed its check. With La, Al and Y, mean shifts from the blank were 0.165 V off, where predicting no shift gives 0.166, though the three came out in the measured order. From the stack with no layer, which wasn't the check's zero, they were 0.05 V off. The measured values were interpolated or scaled from other doses, and the other elements and quantities are unchecked at this one. No measured shift was compared for Mo.", "limits": "There is no silicon channel, gate metal or fixed charge, and the layer was put at the interface by hand. The potentials have no explicit long-range electrostatics. PET-MAD's energies favour large dipoles more than r²SCAN's do, so it probably exaggerates differences between layers. The slab's free faces can set its gap. The melt's height is fixed by an assumed volume for each oxide, which the added thickness mostly repeats.", "note": "This is one small glass. Its step scatters from glass to glass by 0.6 to 1.2 V, depending on the layer, so only the mean of many is a prediction. A state's shares are as the DFT code divides it among the atoms, and another division would give other shares.", "zero_of_the_shifts": "The blank only adds HfO₂ to HfO₂, which should shift nothing, yet its vacuum step lies 0.21 ± 0.05 V from that of the stack with no layer, for an unknown cause. So the zero of these shifts is unsure by about that much, and those from the blank were mostly more negative than the measured ones. This layer's mean shift is negative from the blank and positive from the stack with no layer, so the calculation doesn't show which way it moves a threshold.", "r2SCAN": {"vacuum_step_hafnia_less_silica_eV": -1.053, "slab_gap_eV": 2.02, "highest_filled_state_shares": {"O": 0.95, "Si": 0.0, "Hf": 0.04, "Mo": 0.0}, "lowest_empty_state_shares": {"O": 0.42, "Si": 0.01, "Hf": 0.01, "Mo": 0.56}, "threshold_shift_V": -0.29, "largest_force_left_eV_per_angstrom": 0.09, "dopants": {"Mo": {"effective_coordination_number": 4.12, "oxygen_bond_angstrom": 1.805, "share_of_its_oxygens_on_Si": 0.11, "share_of_its_oxygens_on_Hf": 0.72}}, "Si_O_Si_bridges": 46, "oxygens_on_one_Si": 4, "O_O_bonds": 0}, "structure_from_the_learned_potentials": {"cell_angstrom": [10.5, 10.5, 29.0], "elements": "O O O O O Si Si O Si Si Si O Si Si O O O Si O Si Si O O Si Si Si O O O O O Si O O O O O O O O Si O O O Si O O O O O O O O Si O O O Si Si O Si Si Si O Si O Si O O O O O Hf O O O Hf O Hf O O O O O O O Hf O O O Hf Hf O O O O Hf O O O O O O Hf Hf O Hf O Hf O O Hf O O Hf Hf O O Hf O Hf O Hf O Hf O Hf O O Hf O Hf O O Hf O O O O O O O Hf Hf O O O O Mo O O O O O O Mo Mo O Mo O", "tags": "1010110000001111001011010011000100110011101000010101110010110100101101102112222212121122122122212121111111122221112221122112111222121212212112111111111111111111", "positions_angstrom": [[10.066, 7.372, 10.622], [6.463, 9.793, 5.398], [7.028, 4.987, 12.602], [7.145, 3.904, 5.779], [4.511, 5.363, 11.608], [9.282, 0.789, 9.134], [5.062, 9.721, 6.236], [4.737, 3.018, 6.322], [2.286, 0.317, 6.316], [1.471, 7.931, 7.584], [6.609, 5.971, 8.671], [3.157, 4.156, 8.052], [8.103, 6.171, 13.084], [10.337, 5.829, 11.06], [1.38, 8.269, 9.157], [2.683, 7.337, 12.069], [5.326, 6.929, 8.296], [5.747, 4.28, 6.514], [5.098, 7.848, 11.208], [3.699, 2.698, 7.512], [0.337, 8.756, 10.287], [5.697, 3.331, 10.783], [3.79, 0.089, 5.68], [4.207, 6.864, 12.079], [8.681, 3.822, 6.347], [6.807, 9.943, 8.665], [9.825, 9.946, 9.861], [6.188, 9.882, 12.279], [4.597, 8.189, 6.126], [6.177, 4.528, 8.064], [0.676, 4.201, 8.691], [4.396, 2.471, 10.287], [8.748, 3.639, 7.966], [8.982, 10.395, 5.459], [9.65, 5.849, 12.568], [6.744, 5.781, 10.241], [1.889, 9.407, 7.027], [8.011, 6.479, 7.95], [9.744, 2.166, 9.875], [7.637, 0.791, 9.09], [2.102, 4.302, 9.467], [4.516, 2.015, 8.73], [6.454, 7.736, 18.019], [9.978, 0.842, 7.675], [9.97, 1.032, 6.059], [5.452, 10.163, 7.775], [8.366, 7.775, 5.636], [2.938, 3.248, 10.417], [2.732, 6.909, 7.332], [1.153, 9.363, 11.547], [0.962, 0.732, 5.451], [3.507, 9.762, 12.742], [4.424, 1.158, 11.236], [2.201, 8.803, 12.628], [9.45, 2.54, 5.7], [2.49, 1.681, 7.189], [7.56, 7.581, 12.334], [7.912, 9.303, 5.977], [6.546, 8.515, 11.466], [6.899, 8.964, 9.953], [9.066, 6.73, 6.691], [6.032, 4.811, 11.335], [4.341, 6.862, 6.987], [4.889, 5.607, 6.082], [4.787, 0.179, 12.451], [9.337, 5.275, 6.009], [9.741, 3.657, 9.221], [3.934, 7.612, 18.099], [0.046, 7.358, 7.021], [1.414, 5.349, 10.659], [9.346, 4.76, 10.324], [7.828, 9.237, 7.611], [9.583, 9.401, 22.062], [1.72, 3.923, 17.805], [7.217, 5.011, 17.686], [0.196, 0.651, 21.783], [6.914, 7.651, 23.153], [5.763, 2.401, 23.592], [4.324, 2.399, 22.073], [2.955, 9.392, 23.535], [9.316, 9.357, 19.901], [0.511, 5.901, 23.598], [9.364, 2.405, 19.759], [5.764, 5.904, 23.592], [3.936, 0.615, 18.114], [6.862, 2.545, 19.378], [6.915, 4.152, 23.158], [2.954, 5.896, 23.546], [2.761, 6.306, 15.614], [0.196, 4.149, 21.786], [9.58, 2.401, 22.065], [5.312, 9.397, 18.352], [2.918, 0.649, 21.587], [5.443, 4.149, 21.776], [2.954, 2.392, 23.551], [4.445, 4.143, 18.128], [9.582, 5.901, 22.061], [4.03, 2.383, 19.952], [0.511, 2.398, 23.602], [1.581, 8.579, 14.07], [9.482, 4.183, 17.725], [1.558, 9.167, 19.799], [9.122, 7.555, 17.763], [5.206, 2.262, 18.303], [8.792, 5.888, 16.588], [6.739, 5.912, 19.902], [2.544, 0.657, 19.55], [5.445, 7.647, 21.767], [4.326, 5.897, 22.072], [2.921, 7.637, 21.587], [8.202, 2.405, 23.53], [7.936, 7.595, 19.5], [6.443, 0.587, 17.803], [4.033, 5.959, 19.944], [1.663, 7.646, 23.172], [1.661, 4.146, 23.178], [8.171, 4.151, 21.573], [0.031, 6.131, 15.724], [2.8, 4.143, 19.423], [8.171, 0.655, 21.573], [6.912, 0.652, 23.156], [9.266, 5.941, 19.961], [1.22, 7.594, 15.74], [8.202, 9.402, 23.523], [5.458, 5.962, 18.357], [10.414, 1.922, 16.074], [7.93, 0.693, 19.355], [2.918, 4.139, 21.594], [0.512, 9.399, 23.599], [4.328, 9.397, 22.064], [5.32, 2.241, 16.176], [1.663, 0.647, 23.174], [9.878, 0.396, 13.921], [0.199, 7.652, 21.778], [8.177, 4.299, 19.392], [5.763, 9.401, 23.586], [8.203, 5.905, 23.525], [4.036, 9.308, 19.955], [8.173, 7.649, 21.571], [6.796, 9.501, 19.738], [5.158, 9.73, 16.051], [5.441, 0.651, 21.771], [0.294, 2.633, 18.151], [10.495, 9.339, 18.263], [5.126, 0.993, 13.85], [1.038, 0.598, 18.183], [1.53, 8.062, 17.668], [10.437, 9.382, 16.077], [5.867, 0.723, 15.499], [1.668, 6.192, 19.541], [4.225, 4.164, 14.39], [1.569, 2.458, 19.801], [8.046, 6.197, 14.703], [9.034, 0.295, 17.717], [5.48, 5.941, 16.208], [4.312, 5.753, 14.95], [9.598, 0.454, 15.578], [7.65, 0.62, 15.289], [2.629, 7.641, 19.422], [4.754, 6.966, 13.627]]}, "structure_after_r2SCAN": {"cell_angstrom": [10.5, 10.5, 29.0], "elements": "O O O O O Si Si O Si Si Si O Si Si O O O Si O Si Si O O Si Si Si O O O O O Si O O O O O O O O Si O O O Si O O O O O O O O Si O O O Si Si O Si Si Si O Si O Si O O O O O Hf O O O Hf O Hf O O O O O O O Hf O O O Hf Hf O O O O Hf O O O O O O Hf Hf O Hf O Hf O O Hf O O Hf Hf O O Hf O Hf O Hf O Hf O Hf O O Hf O Hf O O Hf O O O O O O O Hf Hf O O O O Mo O O O O O O Mo Mo O Mo O", "tags": "1010110000001111001011010011000100110011101000010101110010110100101101102112222212121122122122212121111111122221112221122112111222121212212112111111111111111111", "positions_angstrom": [[10.077, 7.401, 10.667], [6.463, 9.793, 5.398], [6.947, 5.029, 12.616], [7.145, 3.904, 5.779], [4.446, 5.458, 11.602], [9.274, 0.798, 9.13], [5.062, 9.721, 6.236], [4.737, 3.018, 6.322], [2.286, 0.317, 6.316], [1.471, 7.931, 7.584], [6.609, 5.971, 8.671], [3.157, 4.156, 8.052], [8.018, 6.221, 13.081], [10.304, 5.844, 11.079], [1.369, 8.259, 9.154], [2.603, 7.426, 12.158], [5.326, 6.929, 8.296], [5.747, 4.28, 6.514], [5.009, 7.938, 11.189], [3.699, 2.698, 7.512], [0.332, 8.776, 10.276], [5.63, 3.39, 10.798], [3.79, 0.089, 5.68], [4.132, 6.958, 12.083], [8.681, 3.822, 6.347], [6.807, 9.943, 8.665], [9.794, 9.935, 9.831], [6.138, 9.93, 12.322], [4.597, 8.189, 6.126], [6.177, 4.528, 8.064], [0.676, 4.201, 8.691], [4.373, 2.482, 10.287], [8.748, 3.639, 7.966], [8.982, 10.395, 5.459], [9.56, 5.865, 12.568], [6.711, 5.804, 10.245], [1.889, 9.407, 7.027], [8.011, 6.479, 7.95], [9.748, 2.172, 9.874], [7.633, 0.802, 9.07], [2.091, 4.309, 9.473], [4.516, 2.015, 8.73], [6.196, 8.153, 18.053], [9.978, 0.842, 7.675], [9.97, 1.032, 6.059], [5.452, 10.163, 7.775], [8.366, 7.775, 5.636], [2.912, 3.25, 10.416], [2.732, 6.909, 7.332], [1.165, 9.46, 11.48], [0.962, 0.732, 5.451], [3.471, 9.849, 12.805], [4.407, 1.183, 11.243], [2.14, 8.933, 12.644], [9.45, 2.54, 5.7], [2.49, 1.681, 7.189], [7.482, 7.618, 12.313], [7.912, 9.303, 5.977], [6.471, 8.575, 11.478], [6.868, 9.002, 9.971], [9.066, 6.73, 6.691], [5.959, 4.871, 11.344], [4.341, 6.862, 6.987], [4.889, 5.607, 6.082], [4.758, 0.261, 12.511], [9.337, 5.275, 6.009], [9.737, 3.663, 9.223], [3.679, 8.033, 18.15], [0.046, 7.358, 7.021], [1.388, 5.357, 10.669], [9.332, 4.779, 10.31], [7.828, 9.237, 7.611], [9.298, 9.837, 22.089], [1.447, 4.325, 17.837], [6.985, 5.452, 17.741], [-0.09, 1.087, 21.81], [6.629, 8.087, 23.18], [5.478, 2.837, 23.619], [4.038, 2.835, 22.1], [2.67, 9.829, 23.562], [9.05, 9.789, 19.922], [0.226, 6.338, 23.625], [9.096, 2.83, 19.801], [5.478, 6.34, 23.619], [3.71, 1.044, 18.13], [6.595, 2.96, 19.363], [6.63, 4.588, 23.185], [2.668, 6.332, 23.573], [2.56, 6.747, 15.619], [-0.089, 4.585, 21.813], [9.295, 2.837, 22.092], [5.051, 9.815, 18.37], [2.633, 1.086, 21.614], [5.158, 4.585, 21.804], [2.669, 2.828, 23.578], [4.182, 4.568, 18.154], [9.296, 6.337, 22.088], [3.776, 2.801, 19.957], [0.226, 2.834, 23.629], [1.394, 8.847, 14.042], [9.236, 4.577, 17.765], [1.292, 9.58, 19.851], [8.878, 7.966, 17.795], [4.946, 2.698, 18.284], [8.593, 6.234, 16.632], [6.464, 6.335, 19.946], [2.317, 1.068, 19.577], [5.16, 8.083, 21.794], [4.041, 6.333, 22.099], [2.636, 8.073, 21.614], [7.917, 2.841, 23.557], [7.682, 8.013, 19.518], [6.217, 1.005, 17.764], [3.748, 6.395, 19.971], [1.378, 8.082, 23.199], [1.376, 4.582, 23.205], [7.886, 4.587, 21.6], [-0.174, 6.551, 15.778], [2.526, 4.558, 19.449], [7.886, 1.091, 21.6], [6.627, 1.088, 23.183], [8.998, 6.364, 19.982], [1.004, 8.0, 15.78], [7.917, 9.838, 23.55], [5.198, 6.39, 18.4], [10.207, 2.36, 16.108], [7.685, 1.119, 19.372], [2.633, 4.575, 21.621], [0.227, 9.835, 23.626], [4.043, 9.834, 22.091], [5.087, 2.592, 16.151], [1.378, 1.083, 23.201], [9.756, 0.854, 13.931], [-0.086, 8.088, 21.805], [7.917, 4.717, 19.434], [5.478, 9.837, 23.613], [7.918, 6.341, 23.552], [3.756, 9.76, 19.972], [7.888, 8.085, 21.598], [6.524, 9.954, 19.745], [4.941, 10.058, 16.122], [5.156, 1.087, 21.798], [0.039, 3.009, 18.192], [10.252, 9.754, 18.298], [5.088, 1.141, 13.865], [0.838, 0.995, 18.204], [1.293, 8.452, 17.727], [10.245, 9.808, 16.103], [5.708, 1.043, 15.604], [1.393, 6.6, 19.589], [3.894, 4.448, 14.526], [1.303, 2.871, 19.841], [7.915, 6.31, 14.692], [8.839, 0.758, 17.764], [5.238, 6.27, 16.268], [4.079, 6.056, 15.008], [9.427, 0.884, 15.576], [7.506, 0.959, 15.353], [2.349, 8.046, 19.459], [4.709, 7.092, 13.616]]}, "run_times": ["melt and quench of 2 cells with the learned potential PET-MAD, 64 runs (160 atoms): 2,015 to 5,347 s each on 4 vCPUs (AMD EPYC, Intel Xeon).", "r²SCAN relaxation, 128 runs (160 atoms): 120 to 696 s each on 16 vCPUs (AMD EPYC, Intel Xeon).", "HSE06 single point, 4 runs (160 atoms): 704 to 788 s each on 16 vCPUs (AMD EPYC, Intel Xeon)."]}